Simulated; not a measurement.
{"formula": "CsFe2Se3", "space_group": "Cmcm", "property": "surface energy and band edges", "of": {"face": "(0 1 0)", "termination": "Cs, with Se at 0.47 Å beneath it as cut"}, "method": {"name": "r²SCAN+rVV10 on a slab, with HSE06 for the band edges that are marked so", "program": "dft", "known_error": "Magnets with a gap are untested, and on ten faces of other crystals ionisation energies were on average 0.8 eV too low in r²SCAN and 0.4 eV off in HSE06, and up to 1.7 and 1.1 too low."}, "notes": ["The slab was started in the crystal's magnetic order, and no other was tried at the face.", "The moments are sizes, for each element's outermost atoms, however deep those lie. Each is within a sphere whose radius is about 0.4 of its atom's shortest bond, so a change in that bond at the face changes the value by that alone.", "The cut breaks 14.4 Cs–Se (3.74 to 3.83 Å) bonds per nm², for the two new faces together.", "The slab's atoms weren't shaken in DFT, so any distortion that orders the orbitals at the face may have been missed. In our tests with a U on six faces whose ions have a choice of orbitals, shaking lowered two surface energies, by 12 and 23%.", "The slab is bare and stoichiometric. A learned potential (PET-OMat) chose its cut and starting positions, from which r²SCAN+rVV10 relaxed it, with its middle held. A reconstruction may have been missed.", "The remaining notes are on the crystal's structure and ground state.", "Without a U, the gap in r²SCAN+rVV10 of a compound with moments on an open d shell can be several times too narrow.", "r²SCAN+rVV10 can choose the wrong magnetic order, or give one to a crystal that really has none."], "structure": {"cell": {"a": 9.711, "b": 11.84, "c": 5.733}, "sites": [["Cs", "4c", 0, 0.1626, 0.25], ["Fe", "8e", 0.3615, 0, 0], ["Se", "4c", 0, 0.6225, 0.25], ["Se", "8g", 0.2295, 0.8874, 0.25]], "relaxed_in": "r²SCAN+rVV10", "starting_structure": "a calculated one from the Materials Project", "slab": {"atoms": 72, "thickness_A": 17.8, "surface_cell": {"a": 5.73, "b": 19.42, "gamma": 90.0}}}, "values": {"surface_energy_J_per_m2": 0.23, "ionisation_energy_eV": 4.66, "electron_affinity_eV": 3.38, "ionisation_energy_hse06_eV": 5.19, "electron_affinity_hse06_eV": 3.11, "gap_at_face_eV": 1.29, "tensile_surface_stress_averaged_over_directions_N_per_m": 0.1, "outer_atoms_move_out_from_slab_middle_A": {"Cs": -0.2}, "moment_within_spheres_of_topmost_atoms_μB": {"Fe": 3.21}, "their_moment_within_spheres_in_the_crystal_μB": {"Fe": 3.19}}, "ground_state": {"method": "r²SCAN+rVV10", "program": "dft", "energy_above_hull_meV_per_atom": 0, "magnetic_order": "antiferromagnetic"}, "run_times": {"this_property": ["The learned potential PET-OMat, first guess at the structure, which DFT may not use (24 atoms): 10 s on 4 vCPUs (AMD EPYC).", "The learned potential PET-OMat, screening and relaxations of candidate slabs, 3 runs (at most 96 atoms): from 39 s (1 face) to 7.1 min (12 faces) on 16 vCPUs (AMD EPYC), summing to 11 min.", "r²SCAN+rVV10 relaxation in a fixed cell, 6 runs (spin-polarised, cell with vacuum): from 36 s (48 atoms, 3 k-points, 4 steps) to 4.7 min (72 atoms, 8 k-points, 6 steps) on 16 vCPUs (AMD EPYC), summing to 9.8 min.", "r²SCAN+rVV10 single point, 12 runs (spin-polarised): from 13 s (24 atoms, 6 k-points, cell with vacuum) to 3.2 min (72 atoms, 10 k-points, cell with vacuum) on 16 vCPUs (AMD EPYC), summing to 12 min.", "r²SCAN+rVV10 single point with band energies, 4 runs (spin-polarised): from 10 s (24 atoms, 12 k-points, bands at 1 k-point) to 9.1 min (72 atoms, 10 k-points, bands at 18 k-points, cell with vacuum) on 16 vCPUs (AMD EPYC), summing to 17 min.", "HSE06 single point with band energies (24 atoms, 12 k-points, bands at 5 k-points, spin-polarised): 62 s on 32 vCPUs (AMD EPYC).", "HSE06 single point, 3 runs (spin-polarised, cell with vacuum): from 2.2 min (24 atoms, 6 k-points) to 13 min (48 atoms, 6 k-points) on 16 vCPUs (AMD EPYC), summing to 23 min.", "Together these used 20 vCPU-hours.", "These runs were for 3 cuts of its faces together."]}}